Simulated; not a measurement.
{"formula": "Ag4Br3Cl2", "space_group": "C2/c", "property": "electric field gradients and quadrupole couplings", "method": {"name": "r²SCAN+rVV10", "program": "dft", "known_error": "In our tests on 74 crystals, 83 quadrupole couplings of various elements lay typically 10% from the measured ones, and within 25% four times in five, though small ones can be far off."}, "notes": ["The gradients are for atoms at rest. Vzz is the tensor's principal value of largest size. A coupling is the size of eQVzz/h, for the isotope's tabulated quadrupole moment Q (Stone, IAEA, INDC(NDS)-0833, 2021). A site's number counts its element's sites in the structure's order."], "caution": "Some of these results are doubtful; see the notes after them.", "values": {"sites": {"Ag1": {"Vzz_1e21_V_per_m2": -1.3, "asymmetry": 0.87}, "Ag2": {"Vzz_1e21_V_per_m2": -2.66, "asymmetry": 0.6}, "Br1": {"Vzz_1e21_V_per_m2": -12.8, "asymmetry": 0.3, "isotope": "79Br", "quadrupole_coupling_size_MHz": 95.9, "highest_NQR_line_MHz": 48.7}, "Br2": {"Vzz_1e21_V_per_m2": -16.1, "asymmetry": 0.13, "isotope": "79Br", "quadrupole_coupling_size_MHz": 120, "highest_NQR_line_MHz": 60.1}, "Cl": {"Vzz_1e21_V_per_m2": 10.1, "asymmetry": 0.81, "Vzz_axis": "towards a neighbouring Ag", "isotope": "35Cl", "quadrupole_coupling_size_MHz": 19.9, "highest_NQR_line_MHz": 11.0}}}, "structure": {"cell": {"a": 17.644, "b": 6.825, "c": 7.291, "beta": 102.61}, "sites": [["Ag", "8f", 0.0547, 0.2469, 0.1104], ["Ag", "8f", 0.1686, 0.2471, 0.789], ["Br", "4e", 0, 0.9106, 0.25], ["Br", "8f", 0.1077, 0.4267, 0.4541], ["Cl", "8f", 0.194, 0.0681, 0.1146]], "relaxed_in": "r²SCAN+rVV10", "starting_structure": "a calculated one from the Alexandria database"}, "ground_state": {"method": "r²SCAN+rVV10", "program": "dft", "energy_above_hull_meV_per_atom": 22, "magnetic_order": "none"}, "notes_on_the_results": {"notes": ["By Löwdin's projections, Cl's p orbital along the axis of Vzz holds 1.76 electrons, and the two across it 1.91 each on average. These counts move charge from anions to cations, so they compare only between sites with like neighbours, and to about 0.03 electron. In our tests an imbalance of under 0.2 electron followed the gradient poorly.", "At Ag1, Ag2, Br1 and Br2, a coarser mesh of k-points may change the gradient by up to a quarter, or by 0.04 × 10²¹ V/m² where it is small.", "Where the asymmetry is near 1, Vzz's sign and axis say little.", "The remaining notes are on the crystal's structure and ground state.", "The crystal's relaxation moved far from the starting structure.", "By the formula's charges, there are holes on its Ag or its anions, which r²SCAN+rVV10 may spread too far. So the real crystal may have moments or a gap, as most other salts with such holes do in our calculations."]}, "run_times": {"this_property": ["r²SCAN+rVV10 single point with electric field gradients, 2 runs (18 atoms): 30 s (243 k-points) and 59 s (480 k-points) on 16 vCPUs (Intel Xeon).", "r²SCAN+rVV10 single point (18 atoms, 243 k-points): 61 s on 16 vCPUs (Intel Xeon).", "Together these used 40 vCPU-minutes."]}}